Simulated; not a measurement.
{"formula": "Sc4SiTe2Se", "space_group": "P2/m", "property": "optical response and colour of a metal", "method": {"name": "r²SCAN", "program": "dft", "known_error": "In our tests on 21 metals, its reflectance near 633 nm missed the measured one by 4 percentage points in the median, but by 19 to 28 in copper, TiN and AuAl₂, and in an earlier test by 38 in VN."}, "notes": ["The spectrum is that of independent particles, without local fields or spin–orbit coupling. The free electrons' damping isn't calculated, but taken as 0.1 eV. The transitions between bands are smeared by 0.1 eV, and their lifetimes, which would smooth peaks and dips, are left out.", "A reflectance is a flat surface's at normal incidence, and the colour is that of its mirror reflection in daylight. They and ε are means over polarisations. The film is free-standing and has that mean ε, and the sunlight is AM1.5G. The sphere is far smaller than the wavelength, and a value for a range is a mean over photon energy. The dip is the lowest clear local minimum from 390 to 750 nm, and its place is only rough.", "The lowest plasmon is taken as the first energy at which ε₁ rises through zero with an ε₂ under 2, or under 5 if that zero is sharp. The strongest peak of energy loss can lie far higher. Over 8 eV ε₁ often grazes zero, so the plasmon can be many eV wide, and another zero could have counted. Its energy hasn't been tested against measurement."], "structure": {"cell": {"a": 6.919, "b": 3.982, "c": 7.053, "beta": 108.96}, "sites": [["Sc", "2m", 0.2485, 0, 0.7843], ["Sc", "2n", 0.2281, 0.5, 0.2146], ["Si", "1a", 0, 0, 0], ["Te", "1f", 0, 0.5, 0.5], ["Te", "1g", 0.5, 0, 0.5], ["Se", "1e", 0.5, 0.5, 0]], "relaxed_in": "r²SCAN", "starting_structure": "a calculated one from the Alexandria database"}, "values": {"unscreened_plasma_energy_of_free_electrons_eV": 3.36, "least_unscreened_plasma_energy_over_polarisations_eV": 2.5, "polarisation_of_plasmon_and_onset": "in the direction in which the crystal conducts best", "lowest_plasmon_eV": 16.82, "interband_onset_eV": null, "reflectance_percent": {"450 nm": 31, "550 nm": 35, "633 nm": 39, "650 nm": 39}, "permittivity_at_633_nm": {"ε1": 5.0, "ε2": 12}, "dip_in_reflectance": {"wavelength_nm": 440, "reflectance_percent": 31}, "interband_ε2": {"0.5 eV": 10, "0.75 eV": 4.7, "1 eV": 6.8, "1.25 eV": 9.6, "1.5 eV": 11, "2 eV": 11, "3 eV": 7.8, "5 eV": 7.9}, "colour_CIELAB": {"L*": 66, "a*": 3, "b*": 6, "C*": 7}, "sunlight_absorbed_by_an_opaque_piece_percent": 60, "daylight_through_a_10_nm_film_percent": 42, "width_of_hyperbolic_range_eV": 0.2, "absorption_of_a_small_sphere_in_water_um2_per_um3": {"400 to 700 nm": 16, "700 to 1350 nm": 8.9}, "mean_interband_ε2_from_800_to_2500_nm": 7.9}, "ground_state": {"method": "r²SCAN", "program": "dft", "energy_above_hull_meV_per_atom": 5, "magnetic_order": "none"}, "notes_on_the_results": {"notes": ["The free electrons' plasma energy is 3.36 eV (3.8 along b, 3.7 along a and 2.5 perpendicular to the ab plane). The plasmon is given for light polarised in the direction in which the crystal conducts best. That polarisation's ε₁ first rises through zero at 1.12 eV, but with an ε₂ of 7.3 that is too damped to count as a plasmon. The lowest zero that is sharp, or has little loss, is the plasmon at 16.82 eV.", "Up to 8 eV, the mean ε₂ of the transitions between bands has local peaks of 11 at 1.9 eV and 11 at 4.2 eV. For light polarised in the direction in which the crystal conducts best, the ε₂ of the transitions between bands is already over 1 at 0.3 eV, the lowest energy that is looked at, so no onset is given. A clear window, in which it stays under 1 just above the plasmon, is looked for only where the plasmon lies under 5 eV.", "At 633 nm, depending on the polarisation, the reflectance runs from 35 to 43%, a contrast of 8 points.", "Between 0.5 and 5 eV, a small sphere of it in water absorbs with its most prominent peak at 1.06 eV, where its cross-section for each volume is 10 μm² per μm³ and ε is −1.7 + 7.2i for the polarisation that absorbs most. By 5 eV that cross-section has risen further, to 56. The sphere's plasmon needs ε₁ near −3.5 and a small ε₂.", "From 0.70 eV to 0.90 eV the crystal is hyperbolic: ε₁ is negative for one polarisation and positive for another, and in both larger in size than ε₂. The loss matters least at 0.76 eV, where ε is −17 + 8.3i along b and 7.2 + 3.2i perpendicular to the ab plane. Its lower end is set by the positive ε₁, and just beyond it ε is 3.4 + 3.8i perpendicular to the ab plane. Its upper end is set by the negative ε₁, and just beyond it ε is −7.1 + 7.1i along b."]}, "run_times": {"this_property": ["r²SCAN single point with independent-particle optics (8 atoms, 336 k-points, 168-point k-mesh for the optics, 121 bands, k·p interpolation between the k-points): 88 s on 4 vCPUs (AMD EPYC)."]}}